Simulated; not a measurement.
{"material": "MoN on AlAs(001)", "family": "semiconductors under one contact", "design": {"semiconductor": "AlAs", "face": "(001)", "contact": "MoN"}, "name": "MoN on AlAs(001)", "semiconductor": "AlAs", "semiconductor_face": "(001)", "contact": "MoN", "contact_structure": "rock salt", "contact_space_group": "Fm-3m", "spin": "none, so any magnetic order is left out", "terminating_element": null, "segregated_element": null, "method": "Periodic cells of alternating semiconductor and contact, each with two interfaces and its own orientation of the contact, which takes the strain. The learned potential PET-MAD chose each cell's endings and arrangement. Our DFT code then relaxed all but the semiconductor's middle in r²SCAN (PAW, 480 eV). A barrier joins r²SCAN's Fermi level to the bulk's HSE06 band edges through the electrostatic potential in that middle, with spin–orbit coupling in the valence edge. It and the interface energy are means of the cell's two interfaces. The interface energy is against the bulk semiconductor and a bulk supercell of the strained contact that is free to distort, at the chemical potentials given, which are in the middle of any range that is left free, and against the pure element for any added atoms. That supercell has the area in which the cell was searched, and is at least 8 Å thick. The interface energy with no reservoir has each cell at the potentials that favour it least, of those that the two crystals allow. A relaxation has settled once its forces are under 0.12 eV/Å and the next step promises under 0.03 eV, or once they are under 0.35 eV/Å and two steps have gained under 0.03 eV.", "check_against_measurements": {"summary": "The calculated electron barriers were compared with 84 published values, for cleanly laid metals and a few silicides on 16 semiconductors, and their difference between two semiconductors under one contact was 0.42 eV off (root mean square), or 0.38 eV without two partly finished cases. Diamond, SiC, GaN and ZnO were then set aside, as their barriers had been 0.6 to 1.2 eV off in separate checks of changing the contact, and on the other eleven it was 0.30 eV off, against 0.58 eV for predicting none, with barriers that were 0.16 eV too low on average, and nearly 0.4 eV on ZnS, ZnTe and CdTe. The difference between two contacts on one III–V crystal was worse than predicting none, and so was that between two nitrides or other such compounds on Si or Ge. On Ge, counting a later comparison, six of the seven contacts that were calculated under 0.35 eV measure 0.49 to 0.60. The ordered alloys, InAs, GaSb, AlSb, AlP, BP, BAs, BeTe, CdSe, the polar faces of CdS, compound contacts on any of these but Si and Ge, hole barriers, interface energies and the effect of changing the face are unchecked.", "properties": {"electron barrier": {"bar": "missed, with an error in a change of 0.42 eV, against a bar of 0.40 and 1.50 for predicting no change, once two partly finished cases are counted", "least_change_taken_as_resolved": "0.45 eV"}}, "failed": {"a barrier's change between two contacts on one III–V crystal": "an error in a change of 0.22 eV, against a bar of 0.40 and 0.17 for predicting no change", "a barrier's change between two nitrides or other such compounds on Si or Ge": "an error in a change of 0.36 eV, against a bar of 0.40 and 0.26 for predicting no change"}}, "notes": ["arsenic's chemical potential is against its layers as r²SCAN relaxed them, which lie much further apart than in grey arsenic", "every interface is clean and at 0 K; the search lets the outer 3 to 4 Å of each crystal mix, which for a reactive metal can take up most or all of the contact, as that may be only 11 Å thick", "the search is short and can miss the lowest arrangement, and the barriers have no image lowering or band bending", "the k-mesh is shifted to leave out the zone's centre, so states at a band's very edge aren't sampled; a negative barrier means that the Fermi level lies in the band, and its size is rough", "VASP supplied the band edges' small steps from the k-mesh to the true extrema, and the spin–orbit shift"], "caution": "Some of these results are doubtful; see the notes after them.", "electron_barrier_eV": 1.2, "hole_barrier_eV": 0.79, "hse06_band_gap_eV": 1.99, "interface_energy_J_per_m2": -0.5, "interface_energy_with_no_reservoir_J_per_m2": 0.0, "values_are": "means over the cells", "cells_without_a_result": 0, "barrier_standard_error_eV": 0.14, "barrier_standard_error_is": "from the 0.14 eV by which such a contact's cells usually scatter", "chemical_potentials_against_the_elements_eV": {"Al": -0.63, "As": -0.63, "Mo": -0.08, "N": -0.08}, "cells": [{"contact_face": "(111)", "contact_strains_percent": [3.2, -3.6], "area_angstrom2": 96.7, "formula": "Al50As42Mo59N72", "electron_barrier_eV": 1.2, "hole_barrier_eV": 0.79, "interface_energy_J_per_m2": -0.5, "k_mesh": [4, 4, 1], "largest_force_eV_per_angstrom": 0.119, "relaxation_settled": true, "thickest_mixed_layer_angstrom": 0.0, "contact_atoms": 131, "contact_atoms_over_3.6_angstrom_from_the_semiconductors": 78, "structure_from_the_learned_potential": {"lattice_angstrom": [[4.014, 8.028, 0.0], [-8.028, 8.028, 0.0], [1.783, -1.117, 35.224]], "species": ["N", "N", "N", "N", "N", "N", "N", "N", "N", "N", "N", "N", "Mo", "Mo", "Mo", "Mo", "Mo", "Mo", "Mo", "Mo", "Mo", "Mo", "Mo", "Mo", "N", "N", "N", "N", "N", "N", "N", "N", "N", "N", "N", "Al", "N", "Al", "Al", "Al", "Al", "Al", "Al", "As", "As", "As", "As", "As", "As", "Al", "Al", "Al", "Al", "Al", "Al", "As", "As", "As", "As", "As", "As", "Al", "Al", "Al", "Al", "Al", "Al", "As", "As", "As", "As", "As", "As", "Al", "Al", "Al", "Al", "Al", "Al", "As", "As", "As", "As", "As", "As", "Al", "Al", "Al", "Al", "Al", "Al", "As", "As", "As", "As", "As", "As", "Al", "Al", "Al", "Al", "Al", "Al", "As", "As", "As", "As", "As", "As", "Al", "Al", "Al", "Al", "Al", "Al", "As", "As", "As", "As", "As", "As", "Al", "Al", "Al", "Al", "Al", "Al", "N", "Al", "N", "N", "N", "N", "N", "N", "N", "N", "N", "N", "N", "Mo", "Mo", "Mo", "Mo", "Mo", "Mo", "Mo", "Mo", "Mo", "Mo", "Mo", "N", "N", "N", "N", "N", "N", "N", "N", "N", "N", "N", "N", "Mo", "Mo", "Mo", "Mo", "Mo", "Mo", "Mo", "Mo", "Mo", "Mo", "Mo", "Mo", "N", "N", "N", "N", "N", "N", "N", "N", "N", "N", "N", "N", "Mo", "Mo", "Mo", "Mo", "Mo", "Mo", "Mo", "Mo", "Mo", "Mo", "Mo", "Mo", "N", "N", "N", "N", "N", "N", "N", "N", "N", "N", "N", "N", "Mo", "Mo", "Mo", "Mo", "Mo", "Mo", "Mo", "Mo", "Mo", "Mo", "Mo", "Mo"], "cartesian_positions_angstrom": [[-1.999, 12.075, -13.907], [2.469, 9.237, -13.989], [-6.444, 9.321, -13.961], [-0.389, 9.032, -13.798], [-3.542, 9.147, -13.878], [-5.13, 12.155, -14.134], [-3.199, 4.003, -13.874], [-4.746, 6.489, -13.739], [-3.748, 14.342, -14.151], [-1.99, 6.624, -13.749], [0.761, 6.541, -13.57], [-0.552, 4.168, -13.54], [-0.01, 2.188, -12.915], [1.403, 4.56, -12.822], [-6.51, 7.435, -12.755], [-1.98, 10.175, -12.852], [2.641, 7.332, -12.863], [-5.034, 10.298, -12.665], [0.707, 10.298, -12.627], [-4.543, 4.689, -12.383], [-3.313, 7.328, -12.322], [-1.995, 5.007, -12.34], [-0.661, 7.255, -12.219], [-3.786, 12.669, -12.509], [-5.109, 8.482, -11.641], [1.116, 8.313, -11.68], [0.036, 0.459, -11.574], [1.236, 2.961, -11.426], [-2.309, 13.737, -11.579], [-1.542, 2.83, -11.471], [-2.005, 8.598, -11.472], [2.696, 5.635, -11.566], [-3.462, 10.959, -11.476], [-0.712, 10.955, -11.339], [-3.613, 5.89, -10.823], [-6.444, 9.233, -10.524], [-0.358, 5.676, -10.801], [2.409, 9.105, -10.635], [-0.284, 3.749, -10.334], [-2.097, 10.182, -10.18], [1.621, 5.887, -10.016], [-5.435, 5.91, -9.944], [-2.049, 6.028, -9.664], [-6.002, 7.915, -8.54], [1.847, 3.868, -8.594], [2.022, 7.911, -8.572], [-2.008, 12.019, -8.514], [-2.023, 8.189, -8.503], [-1.924, 3.947, -8.384], [-4.098, 12.063, -7.203], [-4.007, 15.964, -7.125], [-4.001, 8.086, -7.092], [-0.012, 8.074, -7.139], [-0.021, 11.991, -7.1], [0.044, 4.046, -6.976], [0.004, 1.948, -5.681], [0.012, 6.09, -5.648], [0.013, 10.024, -5.657], [-4.012, 6.025, -5.708], [-4.031, 10.086, -5.692], [-4.027, 14.005, -5.678], [-2.007, 14.048, -4.257], [-6.021, 10.034, -4.257], [2.007, 6.021, -4.257], [-2.007, 2.007, -4.257], [-2.007, 6.021, -4.257], [-2.007, 10.034, -4.257], [-6.021, 8.028, -2.838], [2.007, 4.014, -2.838], [2.007, 8.028, -2.838], [-2.007, 4.014, -2.838], [-2.007, 8.028, -2.838], [-2.007, 12.041, -2.838], [-4.014, 4.014, -1.419], [-4.014, 8.028, -1.419], [-4.014, 12.041, -1.419], [0.0, 0.0, -1.419], [0.0, 4.014, -1.419], [0.0, 8.028, -1.419], [-4.014, 6.021, 0.0], [-4.014, 10.034, 0.0], [-4.014, 14.048, 0.0], [0.0, 2.007, 0.0], [0.0, 6.021, 0.0], [0.0, 10.034, 0.0], [2.007, 10.034, 1.419], [-2.007, 6.021, 1.419], [-2.007, 10.034, 1.419], [-6.021, 6.021, 1.419], [-6.021, 10.034, 1.419], [2.007, 6.021, 1.419], [-2.007, 4.014, 2.838], [-2.007, 8.028, 2.838], [-2.007, 12.041, 2.838], [-6.021, 8.028, 2.838], [2.007, 4.014, 2.838], [2.007, 8.028, 2.838], [0.0, 0.0, 4.257], [0.0, 4.014, 4.257], [0.0, 8.028, 4.257], [-4.014, 4.014, 4.257], [-4.014, 8.028, 4.257], [-4.014, 12.041, 4.257], [-0.03, 2.004, 5.714], [0.033, 6.017, 5.617], [0.016, 10.049, 5.702], [-4.024, 6.008, 5.643], [-4.03, 10.04, 5.695], [-4.028, 14.043, 5.707], [-1.974, 5.944, 6.975], [-2.011, 10.065, 7.095], [-1.993, 13.998, 7.094], [1.961, 6.183, 7.116], [-6.04, 10.051, 7.122], [1.994, 10.033, 7.225], [-1.903, 7.95, 8.34], [-1.953, 4.117, 8.536], [1.878, 4.096, 8.553], [-2.01, 12.012, 8.601], [-5.903, 7.97, 8.513], [2.202, 8.053, 8.671], [0.042, 8.152, 9.751], [-3.795, 7.616, 9.78], [-3.958, 4.414, 9.992], [-4.08, 12.382, 9.954], [-0.191, 4.781, 10.292], [-6.484, 10.444, 10.492], [-4.509, 6.102, 10.846], [-6.316, 7.038, 10.813], [-3.734, 13.869, 11.144], [-4.939, 11.255, 11.32], [0.792, 11.359, 11.433], [-1.567, 5.854, 11.184], [1.137, 5.875, 11.402], [0.098, 3.283, 11.458], [-3.359, 8.555, 11.345], [-0.41, 8.662, 11.454], [2.612, 8.473, 11.531], [-6.433, 8.825, 11.458], [-2.072, 11.349, 11.795], [1.303, 9.61, 12.429], [2.805, 6.541, 12.28], [-2.028, 9.59, 12.398], [-3.109, 6.634, 12.402], [-1.849, 4.343, 12.599], [-0.462, 6.788, 12.6], [-3.722, 12.265, 12.728], [1.614, 4.227, 12.668], [-0.119, 1.451, 12.62], [-4.704, 9.537, 12.592], [-0.484, 12.212, 12.859], [1.181, 7.769, 13.578], [-0.371, 10.355, 13.845], [-0.085, 5.115, 13.847], [-1.505, 2.661, 13.901], [-1.925, 7.893, 13.846], [-2.145, 13.192, 13.907], [-6.408, 10.384, 13.811], [-3.891, 15.788, 13.825], [-4.737, 7.702, 13.587], [-5.171, 13.481, 14.022], [-3.058, 5.325, 14.091], [-3.41, 10.553, 14.008], [-1.416, 6.249, 15.096], [0.323, 3.466, 14.986], [-6.212, 8.564, 14.884], [-4.844, 6.33, 15.072], [-3.183, 3.5, 15.186], [2.554, 8.798, 14.816], [-3.5, 14.21, 15.191], [-1.749, 11.437, 15.068], [-0.17, 8.542, 15.016], [1.202, 6.352, 15.148], [-5.095, 11.585, 14.987], [-3.553, 8.696, 15.056], [-0.189, 7.149, 16.63], [1.446, 4.51, 16.419], [-5.012, 9.832, 16.287], [-3.124, 6.957, 16.346], [-1.521, 4.334, 16.334], [0.138, 1.639, 16.034], [-6.183, 7.227, 16.538], [-0.563, 12.6, 16.461], [1.135, 9.664, 16.325], [2.742, 7.194, 16.375], [-3.47, 12.236, 16.269], [-1.857, 9.569, 16.075], [-2.947, 5.263, 17.752], [-1.252, 2.43, 17.523], [-7.883, 8.273, 17.598], [-2.259, 13.412, 17.6], [-0.53, 10.659, 17.365], [1.369, 8.111, 17.837], [-4.842, 13.362, 17.468], [-3.23, 10.448, 17.512], [-1.901, 8.207, 17.643], [-0.259, 5.32, 17.77], [-6.637, 10.595, 17.539], [-4.502, 8.149, 17.511], [-1.654, 6.477, 18.947], [0.034, 3.596, 18.928], [-6.208, 8.862, 18.812], [-4.666, 6.322, 18.727], [-2.894, 3.337, 18.713], [2.855, 9.011, 19.112], [-3.655, 14.563, 18.768], [-1.858, 11.56, 18.794], [-0.378, 8.991, 18.883], [1.475, 6.096, 18.794], [-4.964, 11.524, 18.581], [-3.252, 8.942, 19.054], [-4.228, 4.557, 19.96], [1.142, 9.704, 20.18], [2.875, 6.911, 20.229], [-3.538, 12.675, 19.815], [-1.777, 9.901, 20.434], [0.086, 7.226, 19.972], [1.844, 4.246, 20.117], [-4.839, 9.932, 20.11], [-3.359, 7.01, 20.268], [-1.58, 4.57, 19.952], [0.483, 1.896, 20.083], [-6.152, 7.123, 20.301]]}, "structure_relaxed_in_r2scan": {"lattice_angstrom": [[4.014, 8.028, 0.0], [-8.028, 8.028, 0.0], [1.806, -1.041, 35.255]], "species": ["N", "N", "N", "N", "N", "N", "N", "N", "N", "N", "N", "N", "Mo", "Mo", "Mo", "Mo", "Mo", "Mo", "Mo", "Mo", "Mo", "Mo", "Mo", "Mo", "N", "N", "N", "N", "N", "N", "N", "N", "N", "N", "N", "Al", "N", "Al", "Al", "Al", "Al", "Al", "Al", "As", "As", "As", "As", "As", "As", "Al", "Al", "Al", "Al", "Al", "Al", "As", "As", "As", "As", "As", "As", "Al", "Al", "Al", "Al", "Al", "Al", "As", "As", "As", "As", "As", "As", "Al", "Al", "Al", "Al", "Al", "Al", "As", "As", "As", "As", "As", "As", "Al", "Al", "Al", "Al", "Al", "Al", "As", "As", "As", "As", "As", "As", "Al", "Al", "Al", "Al", "Al", "Al", "As", "As", "As", "As", "As", "As", "Al", "Al", "Al", "Al", "Al", "Al", "As", "As", "As", "As", "As", "As", "Al", "Al", "Al", "Al", "Al", "Al", "N", "Al", "N", "N", "N", "N", "N", "N", "N", "N", "N", "N", "N", "Mo", "Mo", "Mo", "Mo", "Mo", "Mo", "Mo", "Mo", "Mo", "Mo", "Mo", "N", "N", "N", "N", "N", "N", "N", "N", "N", "N", "N", "N", "Mo", "Mo", "Mo", "Mo", "Mo", "Mo", "Mo", "Mo", "Mo", "Mo", "Mo", "Mo", "N", "N", "N", "N", "N", "N", "N", "N", "N", "N", "N", "N", "Mo", "Mo", "Mo", "Mo", "Mo", "Mo", "Mo", "Mo", "Mo", "Mo", "Mo", "Mo", "N", "N", "N", "N", "N", "N", "N", "N", "N", "N", "N", "N", "Mo", "Mo", "Mo", "Mo", "Mo", "Mo", "Mo", "Mo", "Mo", "Mo", "Mo", "Mo"], "cartesian_positions_angstrom": [[-2.144, 12.044, -13.819], [2.457, 9.094, -14.022], [-6.451, 9.364, -14.01], [-0.41, 9.093, -13.805], [-3.48, 8.984, -13.979], [-5.091, 11.945, -14.018], [-3.154, 3.853, -13.905], [-4.746, 6.417, -13.788], [-3.825, 14.247, -14.093], [-1.973, 6.548, -13.748], [0.711, 6.565, -13.533], [-0.526, 4.11, -13.585], [-0.061, 2.105, -12.971], [1.425, 4.735, -12.748], [-6.556, 7.406, -12.76], [-2.145, 10.141, -12.814], [2.672, 7.284, -12.846], [-4.803, 10.221, -12.758], [0.626, 10.298, -12.536], [-4.572, 4.702, -12.437], [-3.307, 7.278, -12.338], [-2.009, 4.915, -12.384], [-0.677, 7.191, -12.164], [-3.947, 12.698, -12.378], [-5.089, 8.418, -11.69], [1.068, 8.307, -11.643], [0.03, 0.444, -11.554], [1.246, 2.895, -11.508], [-2.324, 13.735, -11.586], [-1.566, 2.775, -11.495], [-2.036, 8.552, -11.458], [2.66, 5.693, -11.387], [-3.51, 10.957, -11.357], [-0.749, 10.94, -11.324], [-3.584, 5.83, -10.837], [-6.389, 9.221, -10.599], [-0.372, 5.609, -10.84], [2.394, 9.055, -10.632], [-0.218, 3.678, -10.387], [-2.105, 10.162, -10.17], [1.593, 5.936, -9.873], [-5.43, 5.904, -9.979], [-2.078, 5.96, -9.651], [-5.994, 7.92, -8.577], [1.81, 3.88, -8.554], [2.026, 7.956, -8.51], [-1.982, 12.019, -8.53], [-2.014, 8.145, -8.528], [-1.911, 3.898, -8.401], [-4.064, 12.056, -7.205], [-3.97, 15.967, -7.112], [-4.004, 8.071, -7.106], [-0.026, 8.083, -7.108], [-0.015, 11.998, -7.096], [0.013, 4.046, -6.945], [0.005, 1.947, -5.671], [0.007, 6.094, -5.638], [0.009, 10.039, -5.65], [-4.011, 6.024, -5.705], [-4.029, 10.076, -5.704], [-4.027, 13.998, -5.681], [-2.007, 14.048, -4.257], [-6.021, 10.034, -4.257], [2.007, 6.021, -4.257], [-2.007, 2.007, -4.257], [-2.007, 6.021, -4.257], [-2.007, 10.034, -4.257], [-6.021, 8.028, -2.838], [2.007, 4.014, -2.838], [2.007, 8.028, -2.838], [-2.007, 4.014, -2.838], [-2.007, 8.028, -2.838], [-2.007, 12.041, -2.838], [-4.014, 4.014, -1.419], [-4.014, 8.028, -1.419], [-4.014, 12.041, -1.419], [0.0, 0.0, -1.419], [0.0, 4.014, -1.419], [0.0, 8.028, -1.419], [-4.014, 6.021, 0.0], [-4.014, 10.034, 0.0], [-4.014, 14.048, 0.0], [0.0, 2.007, 0.0], [0.0, 6.021, 0.0], [0.0, 10.034, 0.0], [2.007, 10.034, 1.419], [-2.007, 6.021, 1.419], [-2.007, 10.034, 1.419], [-6.021, 6.021, 1.419], [-6.021, 10.034, 1.419], [2.007, 6.021, 1.419], [-2.007, 4.014, 2.838], [-2.007, 8.028, 2.838], [-2.007, 12.041, 2.838], [-6.021, 8.028, 2.838], [2.007, 4.014, 2.838], [2.007, 8.028, 2.838], [0.0, 0.0, 4.257], [0.0, 4.014, 4.257], [0.0, 8.028, 4.257], [-4.014, 4.014, 4.257], [-4.014, 8.028, 4.257], [-4.014, 12.041, 4.257], [-0.01, 2.004, 5.712], [0.026, 6.018, 5.61], [0.005, 10.053, 5.694], [-4.025, 6.009, 5.644], [-4.04, 10.04, 5.694], [-4.029, 14.045, 5.712], [-1.972, 5.958, 6.973], [-2.024, 10.06, 7.084], [-1.99, 13.989, 7.096], [1.948, 6.206, 7.098], [-6.031, 10.037, 7.138], [1.998, 10.041, 7.178], [-1.906, 7.956, 8.356], [-1.965, 4.116, 8.535], [1.883, 4.1, 8.54], [-2.009, 12.001, 8.612], [-5.87, 7.945, 8.543], [2.191, 8.089, 8.64], [0.052, 8.243, 9.723], [-3.764, 7.552, 9.824], [-3.958, 4.352, 10.017], [-4.097, 12.334, 9.941], [-0.186, 4.727, 10.274], [-6.524, 10.348, 10.475], [-4.502, 6.019, 10.916], [-6.273, 7.005, 10.854], [-3.719, 13.83, 11.144], [-4.978, 11.202, 11.269], [0.853, 11.337, 11.438], [-1.518, 5.842, 11.181], [1.209, 5.82, 11.352], [0.088, 3.226, 11.426], [-3.35, 8.538, 11.334], [-0.361, 8.641, 11.468], [2.614, 8.443, 11.578], [-6.441, 8.777, 11.49], [-2.016, 11.34, 11.724], [1.305, 9.549, 12.559], [2.787, 6.569, 12.112], [-2.074, 9.636, 12.422], [-3.035, 6.643, 12.443], [-1.878, 4.374, 12.599], [-0.472, 6.888, 12.575], [-3.738, 12.17, 12.708], [1.619, 4.135, 12.674], [-0.105, 1.455, 12.7], [-4.652, 9.565, 12.559], [-0.466, 12.23, 12.812], [1.252, 7.674, 13.698], [-0.406, 10.353, 13.864], [-0.1, 5.151, 13.737], [-1.496, 2.698, 13.914], [-1.9, 7.913, 13.871], [-2.156, 13.22, 13.867], [-6.371, 10.379, 13.87], [-3.911, 15.846, 13.92], [-4.716, 7.741, 13.658], [-5.118, 13.46, 13.817], [-3.078, 5.284, 14.107], [-3.439, 10.514, 14.045], [-1.435, 6.237, 15.062], [0.301, 3.567, 14.956], [-6.194, 8.566, 14.966], [-4.915, 6.318, 15.108], [-3.221, 3.438, 15.241], [2.547, 8.859, 14.818], [-3.523, 14.248, 15.178], [-1.752, 11.515, 14.982], [-0.118, 8.51, 15.043], [1.136, 6.133, 15.173], [-5.116, 11.644, 15.002], [-3.563, 8.652, 15.141], [-0.185, 7.054, 16.591], [1.45, 4.396, 16.478], [-4.996, 9.834, 16.299], [-3.111, 6.943, 16.396], [-1.515, 4.305, 16.358], [0.148, 1.68, 16.139], [-6.206, 7.176, 16.588], [-0.573, 12.573, 16.453], [1.114, 9.616, 16.372], [2.726, 7.156, 16.349], [-3.471, 12.255, 16.277], [-1.882, 9.615, 16.08], [-2.983, 5.259, 17.776], [-1.264, 2.41, 17.561], [-7.939, 8.226, 17.657], [-2.309, 13.293, 17.724], [-0.537, 10.615, 17.369], [1.426, 8.017, 17.833], [-4.837, 13.41, 17.405], [-3.218, 10.459, 17.512], [-1.915, 8.226, 17.637], [-0.358, 5.239, 17.808], [-6.663, 10.528, 17.678], [-4.521, 8.143, 17.544], [-1.642, 6.451, 18.964], [0.017, 3.565, 18.955], [-6.188, 8.806, 18.873], [-4.665, 6.326, 18.789], [-2.933, 3.373, 18.773], [2.767, 9.004, 19.136], [-3.684, 14.454, 18.849], [-1.82, 11.51, 18.823], [-0.252, 8.96, 18.827], [1.436, 6.075, 18.805], [-5.047, 11.572, 18.595], [-3.24, 8.959, 19.038], [-4.268, 4.578, 20.006], [1.0, 9.81, 20.303], [2.765, 6.93, 20.262], [-3.563, 12.49, 19.894], [-1.653, 9.819, 20.331], [0.104, 7.233, 20.038], [1.833, 4.339, 20.17], [-4.875, 10.052, 20.091], [-3.372, 7.028, 20.312], [-1.632, 4.553, 19.982], [0.441, 1.844, 20.155], [-6.117, 7.116, 20.343]]}}], "notes_on_the_results": {"notes": ["at this strain the contact's ideal crystal is unstable, and distorts in the cell as it does in the bulk; the interface energy is rough, since a thin film needn't distort just as that bulk does, and each 0.03 eV an atom between them is worth about 0.3 J/m², or 65% of the interface energy", "a negative interface energy may mean that the two crystals gain by reacting, or may come from where a free chemical potential was put in its range. The barrier is that of the arrangements found, and another search could give a different one", "the search could add or remove atoms at the chemical potentials given, as if from a reservoir, and the interface energy includes what that gained; had the two crystals been their only source, with pure elements left over, the same cells would give 0.00 J/m², or less if those elements reacted in turn", "the learned potential has this contact's own cell up to 44% from r²SCAN's, so its choice of cells is less sure"]}, "run_times": ["structure search with the learned potential PET-MAD, 4 runs (181 to 223 atoms): 716 to 1,351 s each on 16 vCPUs (AMD EPYC, Intel Xeon).", "r²SCAN relaxation in our DFT code (223 atoms): 1,513 s on 16 vCPUs (AMD EPYC).", "r²SCAN single point in our DFT code (223 atoms): 862 s on 60 vCPUs (Intel Xeon).", "relaxation of the strained bulk contact with the learned potential PET-MAD (2 atoms): 18 s on 4 vCPUs (Intel Xeon).", "relaxations of a shaken bulk supercell with the learned potential PET-MAD (96 atoms): 123 s on 16 vCPUs (AMD EPYC).", "r²SCAN relaxation of a bulk supercell of the contact in our DFT code (96 atoms): 187 s on 16 vCPUs (AMD EPYC).", "r²SCAN single point of a bulk supercell of the contact in our DFT code, 2 runs (96 atoms): 114 to 134 s each on 16 vCPUs (AMD EPYC, Intel Xeon).", "r²SCAN single points of the bulk references in our DFT code (2 atoms): 6 s on 16 vCPUs (AMD EPYC)."]}